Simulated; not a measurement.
{"formula": "C6H14ClGdN10O7", "space_group": "P-1", "property": "band gap and magnetic moments under pressure", "method": {"name": "r²SCAN+rVV10, from cells of slightly less and more volume with the shape and atoms relaxed, at 0 K", "program": "dft", "known_error": "In our tests of r²SCAN on nine mostly stiff crystals without moments, the gap's dE/d ln V was on average 1.0 eV from the measured one and its dE/dP 7 meV per GPa, though a soft crystal's error per GPa can be many times that, and those tests say nothing of a magnet's slopes."}, "notes": ["Its molecules, chains or layers are only weakly bound to one another, so the modulus, and any slope per GPa, is rough.", "The remaining notes are on the crystal's structure and ground state.", "The gap in r²SCAN+rVV10 is typically 20 to 30% too narrow, by our tests.", "r²SCAN+rVV10 can choose the wrong magnetic order, or give one to a crystal that really has none."], "caution": "The crystal's structure or ground state is in some doubt; see the notes after the results.", "structure": {"cell": {"a": 9.019, "b": 10.056, "c": 9.894, "alpha": 61.14, "beta": 76.87, "gamma": 86.73}, "sites": [["Gd", "2i", 0.151, 0.1152, 0.0328], ["C", "2i", 0.0899, 0.2285, 0.7217], ["C", "2i", 0.1067, 0.2723, 0.5486], ["C", "2i", 0.2248, 0.8321, 0.9331], ["C", "2i", 0.2456, 0.5156, 0.9034], ["C", "2i", 0.358, 0.7413, 0.9049], ["C", "2i", 0.3653, 0.4097, 0.4237], ["O", "2i", 0.0094, 0.1093, 0.826], ["O", "2i", 0.0601, 0.099, 0.2906], ["O", "2i", 0.093, 0.7844, 0.9492], ["O", "2i", 0.1618, 0.3059, 0.7566], ["O", "2i", 0.2621, 0.9501, 0.9337], ["O", "2i", 0.3166, 0.9449, 0.2073], ["O", "2i", 0.4156, 0.1924, 0.8993], ["N", "2i", 0.1649, 0.5457, 0.3851], ["N", "2i", 0.2134, 0.585, 0.7588], ["N", "2i", 0.2118, 0.4027, 0.447], ["N", "2i", 0.2262, 0.3677, 0.0079], ["N", "2i", 0.2848, 0.349, 0.1303], ["N", "2i", 0.2862, 0.6337, 0.3266], ["N", "2i", 0.3143, 0.5838, 0.9633], ["N", "2i", 0.336, 0.4761, 0.1063], ["N", "2i", 0.4134, 0.5559, 0.348], ["N", "2i", 0.4504, 0.2889, 0.4726], ["H", "2i", -0.0035, 0.2978, 0.5174], ["H", "2i", 0.0475, 0.9215, 0.6543], ["H", "2i", 0.1222, 0.0632, 0.3693], ["H", "2i", 0.1492, 0.1762, 0.5316], ["H", "2i", 0.1584, 0.5162, 0.7351], ["H", "2i", 0.1843, 0.6944, 0.7164], ["H", "2i", 0.2947, 0.835, 0.247], ["H", "2i", 0.3206, 0.9523, 0.3015], ["H", "2i", 0.4076, 0.7952, 0.7774], ["H", "2i", 0.4086, 0.1876, 0.4934], ["H", "2i", 0.445, 0.7448, 0.9636], ["H", "2i", 0.4501, 0.291, 0.8037], ["H", "2i", 0.4709, 0.1162, 0.8781], ["H", "2i", 0.4357, 0.6888, 0.5715], ["Cl", "2i", 0.2791, 0.9603, 0.522]], "relaxed_in": "r²SCAN+rVV10", "starting_structure": "a measured one from the Crystallography Open Database"}, "values": {"gap_slope_with_pressure_meV_per_GPa": 59.8, "gap_slope_with_log_volume_eV": -1.13, "least_direct_gap_slope_with_log_volume_eV": -1.08, "log_moment_slope_with_log_volume": 0.0, "hydrostatic_bulk_modulus_GPa": 18.8}, "ground_state": {"method": "r²SCAN+rVV10", "program": "dft", "energy_above_hull_meV_per_atom": 186, "band_gap_eV": 4.15, "magnetic_order": "ferromagnetic", "kind_of_order_is_decided_in_this_method": false}, "notes_on_the_results": {"notes": ["With 2% less and more volume (steps of 0.02 in ln V), and the shape and atoms relaxed, in the same magnetic order, the pressure changes by +0.40 and −0.35 GPa, which is a bulk modulus of 18.8 GPa. Each 1% of volume changes a by 0.40%, b by 0.15% and c by 0.60%, and the angles too.", "The r²SCAN+rVV10 gap changes by +24 meV when squeezed and by −21 meV when stretched, so dE/d ln V is −1.13 eV and dE/dP is 59.8 meV per GPa.", "The least direct gap changes by +23 meV when squeezed and by −20 meV when stretched, so its dE/d ln V is −1.08 eV and its dE/dP is 57.3 meV per GPa.", "The integral of the spin density's size, which is 0.18 μB per atom, changes by 0.00% when squeezed and by 0.00% when stretched, so d ln m/d ln V is 0.00. The net moment doesn't change.", "The remaining notes are on the crystal's structure and ground state.", "Its volume ends 6% smaller than in the measured structure from which it began. The calculation leaves out thermal and zero-point expansion.", "The magnetic order is undecided, since the lowest states are too close to rank with confidence.", "The gap depends on the order: in r²SCAN+rVV10 and on the same k-points, another state, with opposed spins and no net moment, has a gap that is 0.05 eV wider."]}, "run_times": {"this_property": ["r²SCAN+rVV10 relaxation in a fixed cell, 11 runs (78 atoms, 60 k-points, spin-polarised): from 69 s (1 step) to 8.9 min (11 steps) on 16 vCPUs, summing to 63 min.", "r²SCAN+rVV10 single point with band energies, 3 runs (78 atoms, 60 k-points, bands at 66 k-points, spin-polarised): 98 s to 1.8 min each on 16 vCPUs (AMD EPYC), summing to 5.2 min.", "Together these used 18 vCPU-hours."]}}